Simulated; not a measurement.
{"formula": "CsAgPuSeS2", "space_group": "P2_1/m", "property": "band gap", "method": {"name": "HSE06, without phonons or spin–orbit coupling", "program": "dft", "known_error": "We have no test on such magnets, and in our tests on four magnetic dioxides of actinides HSE06 missed the measured gap by 0.3 eV on average."}, "notes": ["The least direct gap is taken within one spin.", "HSE06's band edges were sought on its k-mesh, at points where the ground state's bands lie at or near their edges, and where its own levels pointed to a narrower gap. So a place that symmetry doesn't fix is usually taken from those bands, and is only rough.", "HSE06 with spin–orbit coupling isn't set up here for magnets.", "Spin–orbit coupling, which is left out, splits a partly filled f shell, and may change this gap markedly.", "Coordinates of k are in the reciprocal axes of the conventional cell.", "The remaining notes are on the crystal's structure and ground state.", "A partly filled 5f shell has several states in r²SCAN, and a calculation can end in one that is up to 0.1 eV per atom above the lowest, with another gap and another ranking of the magnetic orders.", "r²SCAN puts the filled 5f levels of plutonium too high and the empty ones too low, which can close a gap, and then makes its magnetic order unreliable.", "The ground state's two gaps alone don't show whether spin–orbit coupling has inverted the bands.", "r²SCAN+rVV10 can give a metal moments that are too large, or that the real one lacks, and can choose the wrong order."], "caution": "The crystal's structure or ground state is in some doubt; see the notes after the results.", "values": {"band_gap_eV": 0.53, "gap_type": "indirect", "valence_top_at": "Γ", "conduction_bottom_at": "near k = (0.5, 0.37, −0.5)", "least_direct_gap_eV": 0.66, "least_direct_gap_at": "Γ", "band_gap_with_spin_orbit_eV": null}, "structure": {"cell": {"a": 8.894, "b": 4.147, "c": 10.085, "beta": 110.59}, "sites": [["Cs", "2e", 0.2235, 0.25, 0.2532], ["Ag", "2e", 0.0735, 0.25, 0.5995], ["Pu", "2e", 0.6783, 0.25, 0.1489], ["Se", "2e", 0.7541, 0.25, 0.4419], ["S", "2e", 0.1304, 0.25, 0.8639], ["S", "2e", 0.5294, 0.25, 0.8638]], "relaxed_in": "r²SCAN+rVV10", "starting_structure": "a calculated one from the Open Quantum Materials Database"}, "ground_state": {"method": "r²SCAN+rVV10", "program": "dft", "energy_above_hull_meV_per_atom": 23, "band_gap_eV": 0.0, "band_gap_with_spin_orbit_eV": 0.07, "magnetic_order": "ferromagnetic", "kind_of_order_is_decided_in_this_method": false}, "notes_on_the_results": {"notes": ["Both edges belong to the majority spin.", "The structure was relaxed as a metal's, since r²SCAN+rVV10 leaves it no gap.", "The remaining notes are on the crystal's structure and ground state.", "The ground state's moments on plutonium are the spins alone, without the orbital moments that spin–orbit coupling brings. The real moments on plutonium, and their order, may be quite different, or they may vanish.", "The magnetic order is undecided, since the lowest states are too close to rank with confidence."]}, "run_times": {"this_property": ["HSE06 single point with band energies, 2 runs (12 atoms, 48 k-points, spin-polarised): 11 min (bands at 5 k-points) and 24 min (bands at 11 k-points) on 16 vCPUs.", "HSE06 single point with band energies (12 atoms, 48 k-points, bands at 11 k-points, spin-polarised): 13 min on 32 vCPUs (Intel Xeon).", "PBEsol+U single point, 2 runs (12 atoms, 12 k-points, spin-polarised): 32 s to 2.9 min each on 4 vCPUs (Intel Xeon).", "PBEsol+U search for the lowest filling of the orbitals (12 atoms, 12 k-points, spin-polarised, light settings): 4.3 min on 4 vCPUs (Intel Xeon).", "Together these used 17 vCPU-hours."]}}